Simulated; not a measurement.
{"formula": "Ba4Sr3Ca4", "space_group": "C2/m", "property": "magnetic moments under pressure", "method": {"name": "r²SCAN, from cells of slightly less and more volume with the shape and atoms relaxed, at 0 K", "program": "dft", "known_error": "In our tests of r²SCAN on three strongly magnetic metals, the net moment's fall with pressure was within 12% of the measured one in two of them, but three times too small in YFe₂, and in 29 crystals whose d ln m/d ln V was 1 or more, another meta-GGA found no magnetic order in half, and typically differed by a factor of two in the rest."}, "caution": "The crystal's structure or ground state is in some doubt; see the notes after the results.", "structure": {"cell": {"a": 43.434, "b": 6.659, "c": 4.082, "beta": 92.17}, "sites": [["Ba", "4i", 0.0892, 0, 0.7145], ["Ba", "4i", 0.2735, 0, 0.1641], ["Sr", "2a", 0, 0, 0], ["Sr", "4i", 0.3645, 0, 0.9152], ["Ca", "4i", 0.1807, 0, 0.4485], ["Ca", "4i", 0.457, 0, 0.6584]], "relaxed_in": "r²SCAN", "starting_structure": "a calculated one from the Alexandria database"}, "values": {"log_moment_slope_with_log_volume": 0.33, "hydrostatic_bulk_modulus_GPa": 11.3}, "ground_state": {"method": "r²SCAN", "program": "dft", "energy_above_hull_meV_per_atom": 32, "magnetic_order": "antiferromagnetic"}, "notes_on_the_results": {"notes": ["With 2% less and more volume (steps of 0.02 in ln V), and the shape and atoms relaxed, in the same magnetic order, the pressure changes by +0.23 and −0.22 GPa, which is a bulk modulus of 11.3 GPa. Each 1% of volume changes a by 0.34%, b by 0.30% and c by 0.36%, and the angles too.", "The integral of the spin density's size, which is 0.49 μB per atom, changes by −0.70% when squeezed and by +0.60% when stretched, so d ln m/d ln V is 0.33.", "The remaining notes are on the crystal's structure and ground state.", "Only some starts reach its moments, and DFT often gives such a metal moments that the real one lacks, so this one's may not be real.", "In its magnetic order, a distortion strains the crystal by up to 2.7% and shifts atoms by up to 0.03 Å, which is averaged out in the structure that is given."]}, "run_times": {"this_property": ["r²SCAN relaxation in a fixed cell, 11 runs (22 atoms, 84 k-points, spin-polarised): from 3.4 min (1 step) to 7.0 min (3 steps) on 16 vCPUs (AMD EPYC), summing to 61 min."]}}